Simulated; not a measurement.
{"formula": "MnSeO3", "space_group": "P2_1/c", "property": "electronic permittivity and Born charges", "method": {"name": "HSE06 perturbation theory, with the ions held, on the structure from r²SCAN+U (U = 1.7 eV on Mn), in its magnetic order", "program": "dft", "known_error": "In our tests of HSE06 on 15 magnetic insulators, beside four in which it gave no value or didn't finish, the electronic permittivity was typically 6% from the measured one, and no crystal's mean error was much over 10%, except in two compounds of Eu, whose values were 20 and 51% too high."}, "notes": ["The indices and the reflectance, at normal incidence, hold well below the gap and above the vibrations, and the polarisability is by Clausius and Mossotti's relation. A single permittivity is a mean over directions, and the single index and the reflectance follow from the mean electronic permittivity. The principal indices are listed lowest first, and the birefringence is their spread.", "Tensors have x along a and y in the plane of a and b, and a Born tensor is that of the atom at its site's listed position, with a row for each direction of the field. An element's sites are numbered in the structure's order.", "The structure's stability wasn't tested in HSE06.", "The remaining notes are on the crystal's structure and ground state.", "A real form can lie above another if it is made at high pressure or temperature. DFT can also misrank two forms, as r²SCAN puts rutile above anatase, and hcp Co above bcc.", "In our tests on oxides, the gap in r²SCAN with a U missed measured ones by 0.5 eV on average, and was about as often too wide as too narrow.", "r²SCAN+U can choose the wrong magnetic order, or give one to a crystal that really has none."], "caution": "The crystal's structure or ground state is in some doubt; see the notes after the results.", "values": {"electronic_permittivity": 3.18, "refractive_index": 1.78, "principal_refractive_indices": [1.748, 1.792, 1.806], "birefringence": 0.058, "reflectance_below_the_gap": 0.079, "electronic_polarisability_Å3_per_formula_unit": 7.53, "electronic_permittivity_tensor": [[3.21, 0, -0.01], [0, 3.06, 0], [-0.01, 0, 3.26]], "born_charges_e": [{"site": "Mn1", "mean": 2.55, "tensor": [[2.7, 0.08, -0.09], [0.31, 2.2, -0.05], [-0.27, 0.2, 2.74]]}, {"site": "Mn2", "mean": 2.43, "tensor": [[2.28, 0.09, -0.11], [0.3, 2.5, 0.1], [0.08, 0.09, 2.51]]}, {"site": "Se1", "mean": 2.66, "tensor": [[2.69, 0.72, 0.12], [0.67, 1.93, -0.18], [0.03, -0.17, 3.36]]}, {"site": "Se2", "mean": 2.51, "tensor": [[2.84, 0.09, -0.1], [0.11, 2.66, 0.71], [-0.05, 0.72, 2.02]]}, {"site": "O1", "mean": -1.63, "tensor": [[-1.35, -0.13, 0.71], [0.2, -0.86, -0.3], [1.0, 0.33, -2.68]]}, {"site": "O2", "mean": -1.83, "tensor": [[-1.97, -0.37, -0.76], [-0.07, -1.12, 0.17], [-1.09, -0.33, -2.4]]}, {"site": "O3", "mean": -1.65, "tensor": [[-1.78, 0.5, -0.5], [0.73, -1.7, 0.68], [-0.17, 0.24, -1.47]]}, {"site": "O4", "mean": -1.77, "tensor": [[-1.84, 1.34, 0.21], [0.73, -2.15, 0.26], [0.19, 0.26, -1.3]]}, {"site": "O5", "mean": -1.58, "tensor": [[-1.98, 0.57, 0.66], [0.27, -1.24, 0.28], [0.23, 0.02, -1.53]]}, {"site": "O6", "mean": -1.69, "tensor": [[-1.61, 0.36, -0.14], [0.43, -2.21, -0.11], [0.05, -0.6, -1.24]]}]}, "structure": {"cell": {"a": 5.269, "b": 8.353, "c": 13.798, "beta": 98.89}, "sites": [["Mn", "4e", 0.0298, 0.2343, 0.2508], ["Mn", "4e", 0.4193, 0.0767, 0.6021], ["Se", "4e", 0.1331, 0.7177, 0.5034], ["Se", "4e", 0.4854, 0.5376, 0.3144], ["O", "4e", 0.0136, 0.2403, 0.8986], ["O", "4e", 0.1157, 0.2474, 0.091], ["O", "4e", 0.2291, 0.0446, 0.7406], ["O", "4e", 0.3087, 0.6082, 0.0016], ["O", "4e", 0.3302, 0.0633, 0.2756], ["O", "4e", 0.3567, 0.7244, 0.322]], "relaxed_in": "r²SCAN+U (U = 1.7 eV on Mn)", "starting_structure": "a measured one from the Crystallography Open Database"}, "ground_state": {"method": "r²SCAN+U", "program": "dft", "energy_above_hull_meV_per_atom": 6, "magnetic_order": "antiferromagnetic"}, "notes_on_the_results": {"notes": ["The remaining notes are on the crystal's structure and ground state.", "The crystal lies 6 meV per atom above another structure of this formula, a measured one (COD 7008301) in space group P2_1/c too but with its atoms arranged differently."]}, "run_times": {"this_property": ["HSE06 single point (40 atoms, 6 k-points, spin-polarised): 93 s on 16 vCPUs (AMD EPYC).", "HSE06 DFPT permittivity and Born charges with their ground state (40 atoms, 6 k-points, spin-polarised): 27 min on 32 vCPUs (AMD EPYC).", "Together these used 15 vCPU-hours."]}}